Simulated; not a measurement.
{"title": "Al(CH₃)₃(g) → Al(CH₃)₂* + CH₃*, at two neighbouring top atoms (bare Si and bare Si) on otherwise H-covered 4H-SiC(0001)", "sort": "dissociative adsorption", "process": "epitaxy on 4H-SiC from the vapour, or its doping, pretreatment or contamination", "equation": "Al(CH₃)₃(g) → Al(CH₃)₂* + CH₃*", "surface": "H-covered 4H-SiC(0001): the face that ends in Si. Each dangling bond bears H, except at the reacting site. The site is two neighbouring top atoms (Si and Si), which are bare. What it costs to uncover a site isn't counted. In the equation, * marks a group on the surface.", "molecules": ["trimethylaluminium"], "series": [{"series": "dissociative adsorption, as the reaction changes (crystal: 4H-SiC; face: (0001); cover of the other sites: H; at two neighbouring top atoms (bare Si and bare Si))", "what_changes": "the reaction", "here": "Al(CH₃)₃(g) → Al(CH₃)₂* + CH₃*"}, {"series": "dissociative adsorption, as the face changes (reaction: Al(CH₃)₃(g) → Al(CH₃)₂* + CH₃*; crystal: 4H-SiC; cover of the other sites: H)", "what_changes": "the face", "here": "(0001), at two neighbouring top atoms (bare Si and bare Si)"}], "method": {"slab": "The slab has 8 atomic layers, and was built at the bulk's r²SCAN+rVV10 lattice constants. Its lowest two layers are held, as is the underside's ending of H. The top's reconstruction and cover were chosen, and weren't tested against others. For this record DFT relaxed all but the 36 held atoms of the slab's 118 (Si₄₈C₄₈H₂₂), in a periodic cell of 10.65 by 10.65 Å at 120° (0.98 nm²) that is 27.5 Å high.", "dft": "Plane-wave PAW DFT in our DFT code, with a cutoff of 510 eV (around which the plane waves fade out), a 2×2 mesh of k-points shifted from Γ by 0.5 and 0.5 of a step, Gaussian smearing of 0.02 eV and a dipole correction. Each gas is one molecule in a box, at the same cutoff. Structures were converged on r²SCAN+rVV10's own forces, to 0.03 eV/Å unless a doubt says otherwise, by our optimiser, in which a learned potential only chooses the next point. Each energy is then a single point with a search for lower electronic states, magnetic ones included. The values in HSE06-D3(BJ), rev-vdW-DF2 and RPBE are such single points on r²SCAN+rVV10's structures, and not those methods' own minima or saddles. RPBE has no dispersion term, so can put a state that dispersion binds, as it does a large adsorbed molecule, far too high.", "search": "Paths were searched with the potential PET-MAD (PET-MAD-S 1.6, learned from r²SCAN without spin), with D3(BJ) added. From 2 choices of reacting atoms it relaxed 80 poses with the bonds half made, tried to climb from 11 of them to saddles, and drove the bonds from 10 other starts, and found 10 paths, repeats included. One of the lowest paths was then tried in DFT. A lower path, or another reaction altogether, may exist. Any barrier between the gas and the path's start wasn't searched for in DFT.", "warnings": "The optimiser's points go through the program's interface for dynamics, which can warn of a trajectory's energy whenever the search jumps to an unrelated structure. A real change of electronic state at a given structure shows against its single point, and is then listed as a doubt."}, "known_errors": ["This sort of step missed our check against measurements. Against 3 measured activation energies of hydrides' and HCl's sticking on Si(001) and Ge(001), with zero-point terms added and the lowest of our mechanisms for each, r²SCAN+rVV10 was off by 0.33 eV on average (98% of their mean size), and too low in each. On the same structures the error was 0.26 eV (77%) in HSE06-D3(BJ), 0.21 eV (62%) in rev-vdW-DF2, 0.19 eV (57%) in RPBE. An apparent activation energy of sticking is only a rough measure of the saddle's energy from the gas.", "In 94 random steps of this kind, a second search with two to four times the tries found a path more than 0.1 eV lower, or one with no barrier, in 6, where barriers averaged 1.0 eV. Six slower ones hadn't ended, and neither search can find a mechanism that wasn't among its routes.", "On our structures, mostly of non-metals, VASP's single points repeated 133 of r²SCAN+rVV10's barriers to 0.008 eV on average (1% of their mean size), and 159 reaction energies to 0.012 eV (1%). A finer k-mesh moved such values by under 0.01 eV on average (under 1%), and by 0.17 eV at most.", "Energies are electronic ones, extrapolated to no smearing, with no zero-point, thermal or entropy terms and no spin–orbit coupling. They hold for this slab and coverage, and the slab's size wasn't varied for this case."], "doubts": ["Some of these results are doubtful; see the notes after them."], "reacting_bonds": {"site_and_mechanism": "Al(CH₃)₂ goes to a surface Si atom and CH₃ to the other", "bonds_to_form": ["Al119–Si5", "C120–Si1"], "bonds_to_break": ["Al119–C120"]}, "outcome": "No barrier was found along this path. DFT followed it downhill to the reacted state. It starts 0.47 eV below the reactants apart, with the gas's nearest atom 2.3 Å from one of the surface's. That took a rough scan of the bonds' lengths out of a shallow minimum, which rose by no more than 0.01 eV.", "values": [{"quantity": "barrier from the path's start to its end", "definition": "No saddle was found, in r²SCAN+rVV10. The other methods didn't test that.", "eV": {"r²SCAN+rVV10": 0.0}}, {"quantity": "adsorption energy", "definition": "The energy of the path's start less that of the reactants apart. It's negative where the gas binds, before it reacts. Only places near the reacting sites were searched.", "eV": {"r²SCAN+rVV10": -0.47, "HSE06-D3(BJ)": -0.65, "rev-vdW-DF2": -0.46, "RPBE": 0.31}, "agreement": "The slab's 3 methods with dispersion agree on the sign, and span 0.19 eV, or 40% of r²SCAN+rVV10's value. RPBE, without dispersion, has the opposite sign to r²SCAN+rVV10."}, {"quantity": "reaction energy", "definition": "The energy of the path's end less that of the reactants apart. It's negative where the step releases energy. The product is the minimum in which this path ends, and may not be the lowest.", "eV": {"r²SCAN+rVV10": -3.29, "HSE06-D3(BJ)": -3.71, "rev-vdW-DF2": -3.29, "RPBE": -2.18}, "agreement": "The slab's 3 methods with dispersion agree on the sign, and span 0.42 eV, or 13% of r²SCAN+rVV10's value. RPBE, without dispersion, has the same sign as r²SCAN+rVV10."}], "states": {"about": "All of these are r²SCAN+rVV10's, unless a key names another method. An atom's number is its place in the cell, and a bonded neighbour is any atom within about 1.3 times the sum of the covalent radii, which at a saddle can be a mere contact. Energies count from the surface before the step, with any arriving gas far away. Stiff vibrations are the harmonic ones above 1300 cm⁻¹, of the atoms around the reacting bonds alone. Atoms' moments are Hirshfeld's. A slab's gap and edges are those of the whole thin slab at its k-points, surface states and underside included, so they aren't the material's own. Those points omit Γ, so they can overstate even the slab's gap, and serve only to compare states. Where a molecule has no bound empty level, its LUMO is a state of its box. The dipole is the whole cell's, and is positive where its positive end is on top.", "in_order": [{"state": "the surface before the step", "is": "a minimum", "bonded_neighbours_Å": {"Si1": "C23 1.88, C15 1.88, C13 1.88", "Si5": "C19 1.88, C15 1.88, C18 1.88"}, "bader_charges_e": {"Si1": 2.16, "Si5": 2.16}, "moments_muB": {"cell": -2.0, "Si1": -0.61, "Si5": -0.61, "C15": -0.11}, "gap_eV": {"r²SCAN+rVV10": 1.67, "HSE06-D3(BJ)": 2.09}, "band_edges_from_the_vacuum_eV": {"r²SCAN+rVV10": {"highest_filled": -5.28, "lowest_empty": -3.61}, "HSE06-D3(BJ)": {"highest_filled": -5.52, "lowest_empty": -3.43}}, "dipole_e_Å": -1.01}, {"state": "the arriving gas", "is": "a molecule of AlC₃H₉", "lengths_Å": {"Al119–C120": 1.95}, "stiff_vibrations_per_cm": [1443, 1447, 3010, 3071, 3097], "bonded_neighbours_Å": {"Al119": "C128 1.95, C124 1.95, C120 1.95", "C120": "H122 1.09, H123 1.09, H121 1.10, Al119 1.95"}, "bader_charges_e": {"Al119": 2.35, "C120": -0.75}, "homo_lumo_gap_eV": {"r²SCAN+rVV10": 5.76, "HSE06-D3(BJ)": 6.41}}, {"state": "the path's start", "is": "a minimum", "energy_eV": -0.47, "lengths_Å": {"Al119–Si5": 3.29, "C120–Si1": 3.46, "Al119–C120": 1.97}, "stiff_vibrations_per_cm": [1431, 1435, 2970, 3054, 3094], "bonded_neighbours_Å": {"Si1": "C23 1.88, C13 1.88, C15 1.88", "Si5": "C15 1.87, C19 1.87, C18 1.88", "Al119": "C128 1.96, C124 1.96, C120 1.97", "C120": "H122 1.09, H123 1.09, H121 1.10, Al119 1.97"}, "bader_charges_e": {"Si1": 2.19, "Si5": 2.13, "Al119": 2.29, "C120": -0.74, "sum over the atoms from the gas": -0.06}, "moments_muB": {"cell": 0.0, "Si1": 0.53, "Si5": -0.45, "Al119": -0.11}, "gap_eV": {"r²SCAN+rVV10": 1.0, "HSE06-D3(BJ)": 1.41}, "dipole_e_Å": -1.14}, {"state": "the path's end", "is": "a minimum", "energy_eV": -3.29, "lengths_Å": {"Al119–Si5": 2.53, "C120–Si1": 1.88, "Al119–C120": 3.22}, "stiff_vibrations_per_cm": [1449, 1457, 3000, 3075, 3098], "bonded_neighbours_Å": {"Si1": "C15 1.88, C120 1.88, C13 1.89, C23 1.89", "Si5": "C19 1.91, C18 1.91, C15 1.91, Al119 2.53", "Al119": "C128 1.96, C124 1.96, Si5 2.53", "C120": "H123 1.09, H122 1.09, H121 1.10, Si1 1.88"}, "bader_charges_e": {"Si1": 2.9, "Si5": 1.5, "Al119": 2.21, "C120": -0.77, "sum over the atoms from the gas": -0.05}, "gap_eV": {"r²SCAN+rVV10": 3.11, "HSE06-D3(BJ)": 3.71}, "dipole_e_Å": -0.82}]}, "structures": {"about": "Positions in Å of the reacting groups and the atoms that hold them, with the vacuum along +z. The slab is periodic in its plane, so two bonded atoms may be printed a cell apart. The minima and saddles are r²SCAN+rVV10's.", "the path's start": "Si1 1.78 -0.02 15.21; Si5 1.77 3.08 15.23; C13 3.56 0.00 14.62; C15 0.88 1.54 14.65; C18 3.56 3.08 14.64; C19 0.88 4.62 14.64; C23 0.88 -1.55 14.61; Al119 1.80 2.83 18.51; C120 1.76 0.86 18.56; H121 1.73 0.64 19.64; H122 0.87 0.39 18.13; H123 2.64 0.35 18.17; C124 3.49 3.69 19.01; H125 3.53 4.77 18.84; H126 3.55 3.55 20.10; H127 4.40 3.25 18.60; C128 0.17 3.79 19.01; H129 0.15 3.74 20.11; H130 0.16 4.85 18.75; H131 -0.77 3.35 18.66", "the path's end": "Si1 1.77 0.00 15.29; Si5 1.77 3.08 15.33; C13 3.55 0.00 14.64; C15 0.89 1.54 14.64; C18 3.55 3.08 14.63; C19 0.89 4.61 14.62; C23 0.89 -1.54 14.64; Al119 1.77 3.16 17.86; C120 1.78 0.02 17.17; H121 2.60 0.64 17.56; H122 0.83 0.37 17.57; H123 1.94 -0.98 17.58; C124 3.40 3.24 18.94; H125 3.53 4.27 19.29; H126 3.28 2.62 19.84; H127 4.34 2.96 18.45; C128 0.14 3.25 18.94; H129 0.26 2.63 19.83; H130 0.02 4.28 19.29; H131 -0.79 2.96 18.45"}, "notes_on_the_results": {"doubts": ["The total spin changes between the reactants apart and the path's start. The crossing between the spin states wasn't calculated, and may lie higher or slow the step.", "The program warned of the electronic state or energy of the surface before the step (changed order).", "The program warned of the electronic state or energy of the path's start (changed order)."]}, "run_times": ["relaxations with the learned potential PET-MAD and D3(BJ) (118 atoms): 30 s on 8 vCPUs (Intel Xeon).", "r²SCAN+rVV10 relaxation in our DFT code, with the learned potential PET-MAD choosing the steps, 5 runs (118 atoms): 122 to 403 s each on 16 vCPUs (AMD EPYC, Intel Xeon).", "r²SCAN+rVV10 single point in our DFT code, with a search for lower electronic states, 7 runs (118 to 131 atoms): 97 to 348 s each on 16 vCPUs (AMD EPYC, Intel Xeon).", "search for the step's paths with the learned potential PET-MAD and D3(BJ) (131 atoms): 1,136 s on 16 vCPUs (AMD EPYC).", "r²SCAN+rVV10 relaxation of a molecule in our DFT code, with the learned potential PET-MAD choosing the steps (13 atoms): 23 s on 8 vCPUs (AMD EPYC).", "r²SCAN+rVV10 single point of a molecule in our DFT code, with a search for lower electronic states (13 atoms): 24 s on 8 vCPUs (AMD EPYC).", "r²SCAN+rVV10 search for saddles and their ends in our DFT code, with the learned potential PET-MAD choosing the steps (131 atoms): 3,477 s on 16 vCPUs (Intel Xeon).", "rev-vdW-DF2 single point of a molecule in our DFT code, with a search for lower electronic states (13 atoms): 16 s on 8 vCPUs (AMD EPYC).", "RPBE single point of a molecule in our DFT code, with a search for lower electronic states (13 atoms): 10 s on 8 vCPUs (AMD EPYC).", "HSE06-D3(BJ) single point of a molecule in our DFT code, with a search for lower electronic states (13 atoms): 24 s on 8 vCPUs (AMD EPYC).", "rev-vdW-DF2 single point in our DFT code, with a search for lower electronic states (118 atoms): 90 s on 16 vCPUs (AMD EPYC).", "RPBE single point in our DFT code, with a search for lower electronic states (118 atoms): 86 s on 16 vCPUs (AMD EPYC).", "HSE06-D3(BJ) single point in our DFT code, with a search for lower electronic states (118 atoms): 232 s on 16 vCPUs (AMD EPYC).", "rev-vdW-DF2 single points on 2 structures in our DFT code, with a search for lower electronic states (131 atoms): 270 s on 16 vCPUs (AMD EPYC 9755).", "RPBE single points on 2 structures in our DFT code, with a search for lower electronic states (131 atoms): 151 s on 16 vCPUs (AMD EPYC).", "HSE06-D3(BJ) single points on 2 structures in our DFT code, with a search for lower electronic states (131 atoms): 1,092 s on 16 vCPUs (Intel Xeon).", "r²SCAN+rVV10 force constants by finite differences in our DFT code, 3 runs (118 to 131 atoms): 1,525 to 5,661 s each on 16 vCPUs (AMD EPYC, Intel Xeon).", "r²SCAN+rVV10 force constants by finite differences in our DFT code (13 atoms): 178 s on 8 vCPUs (AMD EPYC)."]}